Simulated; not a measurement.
{"material": "GaAs₀.₈₁₂₅P₀.₁₈₇₅/Ge on Ge(110)", "family": "junctions between semiconductors of different families", "design": {"substrate": "Ge", "face": "110", "first": "GaAs0.8125P0.1875", "second": "Ge"}, "junction": "GaAs₀.₈₁₂₅P₀.₁₈₇₅/Ge on Ge(110)", "substrate": "Ge", "face": "110", "method": "VASP. Each layer is strained to the substrate's lattice and relaxed in r²SCAN+rVV10. Its band edges are HSE06's, plus the shift that spin–orbit coupling gives the valence edge in r²SCAN. A superlattice of the two, relaxed in r²SCAN, lines them up. An alloy's conduction edge is the centre of its lowest unfolded valley. Its valence edge comes from the centre of its cell's three top levels, split again by the standard three-band formula, with its parents' calculated splitting under this strain and the cell's own strength of spin–orbit coupling.", "check_against_measurements": {"summary": "Against 14 measured junctions between families, the barrier for holes missed by 0.38 eV on average and by up to 0.75. Ten have germanium or its tin alloy as one side, six of them from one laboratory, and all ten steps came out too large in size. Only two join a III–V to a II–VI, and both came out about 0.2 eV too small. The other two, with silicon and copper chloride, came out 0.6 eV too small, and silicon-rich layers were left out of these rules after that was seen. Ten were measured on (001), where the offset depends on the interface's make-up, and all were calculated on (110). Barriers for electrons missed by 0.34 on average, their changes were no better than predicting none, and the gaps weren't scored.", "properties": {"barrier for holes": {"bar": "missed, with values 0.38 eV off on average against a bar of 0.34, though its error in a change is 0.17 where predicting no change has 0.49", "least_change_taken_as_resolved": "0.65 eV"}}, "failed": {"barrier for electrons": "an error in a change of 0.34 eV, against a bar of 0.17 and 0.33 for predicting no change"}}, "limits": "The atoms are at rest and the interfaces abrupt. Each layer is taken as coherent and uniform, whether or not it could be grown so. This method's gaps are mostly too small, by up to about 0.3 eV in cubic III–V compounds, 0.5 in cubic II–VI ones and 0.9 in ZnO, so it can close a narrow gap that is really open. Real interfaces between families mix and dope each other, which is left out. Against the centre of the top levels in cells of 256 atoms, in r²SCAN without spin–orbit coupling, an alloy's valence edge was mostly within 0.04 eV, but up to 0.12 too low in alloys of very unlike anions, whose highest, partly localised level lay up to 0.18 above it. The small cell also mixes the valleys, so the conduction edge can lie 0.3 eV above the cell's lowest level, and is then uncertain by about 0.1.", "definition": "A barrier is the step in energy that a carrier meets in passing from the first layer into the second, as the mean of the superlattice's two interfaces. For electrons it is the second layer's conduction edge less the first's, and for holes the first layer's valence edge less the second's.", "barriers_eV": {"HSE06": {"electrons": -0.08, "holes": -0.623}, "HSE06 with spin–orbit coupling": {"electrons": -0.08, "holes": -0.645}}, "alignment_as_calculated": "of type I, with both carriers in the second layer, though its smaller barrier is near enough to zero for the method's error to change the type", "first_layer": {"material": "GaAs0.8125P0.1875", "cell": "one special quasirandom structure of 32 atoms", "unstrained_a_by_Vegards_law_A": 5.611, "mean_strain_in_plane_percent": 0.7, "strain_along_growth_axis_percent": -0.46, "mean_tensile_stress_in_plane_GPa": 1.2, "mean_bond_lengths_A": {"Ga–As": 2.45, "Ga–P": 2.385}, "band_gap_eV": {"HSE06": 1.515, "HSE06 with spin–orbit coupling": 1.44}, "HSE06_valleys_above_conduction_edge_eV": {"Γ": [0.0], "L": [0.22, 0.22, 0.34, 0.34], "Δ": [0.48, 0.48, 0.5], "X": [0.51, 0.51, 0.51]}, "splitting_of_top_two_valence_bands_from_its_parents_under_this_strain_eV": 0.053, "small_cells_own_highest_level_above_the_valence_edge_eV": 0.005, "structure_before_relaxing": {"cell_A": [[7.99, 0.0, 0.0], [0.0, 11.3, 0.0], [0.0, 0.0, 7.902]], "symbols": ["Ga", "As", "Ga", "As", "Ga", "As", "Ga", "As", "Ga", "As", "Ga", "As", "Ga", "As", "Ga", "P", "Ga", "As", "Ga", "As", "Ga", "As", "Ga", "P", "Ga", "As", "Ga", "As", "Ga", "As", "Ga", "P"], "positions_A": [[0.0, 0.0, 0.988], [0.0, 1.412, 2.963], [1.998, 2.825, 2.963], [1.998, 4.238, 0.988], [0.0, 0.0, 4.939], [0.0, 1.412, 6.914], [1.998, 2.825, 6.914], [1.998, 4.238, 4.939], [0.0, 5.65, 0.988], [0.0, 7.062, 2.963], [1.998, 8.475, 2.963], [1.998, 9.888, 0.988], [0.0, 5.65, 4.939], [0.0, 7.062, 6.914], [1.998, 8.475, 6.914], [1.998, 9.888, 4.939], [3.995, 0.0, 0.988], [3.995, 1.412, 2.963], [5.993, 2.825, 2.963], [5.993, 4.238, 0.988], [3.995, 0.0, 4.939], [3.995, 1.412, 6.914], [5.993, 2.825, 6.914], [5.993, 4.238, 4.939], [3.995, 5.65, 0.988], [3.995, 7.062, 2.963], [5.993, 8.475, 2.963], [5.993, 9.888, 0.988], [3.995, 5.65, 4.939], [3.995, 7.062, 6.914], [5.993, 8.475, 6.914], [5.993, 9.888, 4.939]]}, "structure_after_relaxing": {"cell_A": [[7.99, 0.0, 0.0], [0.0, 11.3, 0.0], [0.0, 0.0, 7.899]], "symbols": ["Ga", "As", "Ga", "As", "Ga", "As", "Ga", "As", "Ga", "As", "Ga", "As", "Ga", "As", "Ga", "P", "Ga", "As", "Ga", "As", "Ga", "As", "Ga", "P", "Ga", "As", "Ga", "As", "Ga", "As", "Ga", "P"], "positions_A": [[-0.007, 0.008, 0.987], [-0.008, 1.405, 2.986], [1.998, 2.807, 2.974], [1.998, 4.24, 0.987], [-0.001, -0.078, 4.937], [-0.008, 1.405, 6.887], [1.998, 2.807, 6.899], [1.998, 4.246, 4.937], [-0.001, 5.668, 0.987], [-0.007, 7.079, 2.984], [1.998, 8.497, 3.016], [1.998, 9.891, 0.987], [-0.047, 5.612, 4.937], [-0.007, 7.079, 6.889], [1.998, 8.497, 6.857], [1.998, 9.891, 4.937], [4.002, 0.008, 0.987], [4.004, 1.405, 2.986], [5.993, 2.845, 3.013], [5.993, 4.242, 0.987], [3.996, -0.078, 4.937], [4.004, 1.405, 6.887], [5.993, 2.845, 6.86], [5.993, 4.241, 4.937], [3.996, 5.668, 0.987], [4.002, 7.079, 2.984], [5.993, 8.506, 3.007], [5.993, 9.892, 0.987], [4.042, 5.612, 4.937], [4.002, 7.079, 6.889], [5.993, 8.506, 6.866], [5.993, 9.89, 4.937]]}}, "second_layer": {"material": "Ge", "cell": "four atoms", "unstrained_a_by_Vegards_law_A": 5.65, "mean_strain_in_plane_percent": 0.0, "strain_along_growth_axis_percent": -0.0, "mean_tensile_stress_in_plane_GPa": -0.1, "mean_bond_lengths_A": {"Ge–Ge": 2.447}, "band_gap_eV": {"HSE06": 0.812, "HSE06 with spin–orbit coupling": 0.716}, "HSE06_valleys_above_conduction_edge_eV": {"L": [-0.0, -0.0, 0.0, 0.0], "Γ": [0.09], "Δ": [0.24, 0.24, 0.24], "X": [0.44, 0.44, 0.44]}, "r2SCAN_splitting_of_top_two_valence_bands_eV": 0.0, "structure_before_relaxing": {"cell_A": [[3.995, 0.0, 0.0], [0.0, 5.65, 0.0], [0.0, 0.0, 3.995]], "symbols": ["Ge", "Ge", "Ge", "Ge"], "positions_A": [[0.0, 0.0, 0.999], [0.0, 1.412, 2.996], [1.998, 2.825, 2.996], [1.998, 4.238, 0.999]]}, "structure_after_relaxing": {"cell_A": [[3.995, 0.0, 0.0], [0.0, 5.65, 0.0], [0.0, 0.0, 3.995]], "symbols": ["Ge", "Ge", "Ge", "Ge"], "positions_A": [[0.0, 0.0, 0.999], [0.0, 1.412, 2.996], [1.998, 2.825, 2.996], [1.998, 4.238, 0.999]]}}, "superlattice_before_relaxing": {"cell_A": [[7.99, 0.0, 0.0], [0.0, 11.3, 0.0], [0.0, 0.0, 31.778]], "symbols": ["Ga", "As", "Ga", "As", "Ga", "As", "Ga", "As", "Ga", "As", "Ga", "As", "Ga", "As", "Ga", "P", "Ga", "As", "Ga", "As", "Ga", "As", "Ga", "P", "Ga", "As", "Ga", "As", "Ga", "As", "Ga", "P", "Ga", "As", "Ga", "As", "Ga", "As", "Ga", "As", "Ga", "As", "Ga", "As", "Ga", "As", "Ga", "P", "Ga", "As", "Ga", "As", "Ga", "As", "Ga", "P", "Ga", "As", "Ga", "As", "Ga", "As", "Ga", "P", "Ge", "Ge", "Ge", "Ge", "Ge", "Ge", "Ge", "Ge", "Ge", "Ge", "Ge", "Ge", "Ge", "Ge", "Ge", "Ge", "Ge", "Ge", "Ge", "Ge", "Ge", "Ge", "Ge", "Ge", "Ge", "Ge", "Ge", "Ge", "Ge", "Ge", "Ge", "Ge", "Ge", "Ge", "Ge", "Ge", "Ge", "Ge", "Ge", "Ge", "Ge", "Ge", "Ge", "Ge", "Ge", "Ge", "Ge", "Ge", "Ge", "Ge", "Ge", "Ge", "Ge", "Ge", "Ge", "Ge", "Ge", "Ge", "Ge", "Ge", "Ge", "Ge", "Ge", "Ge"], "positions_A": [[7.983, 0.008, 0.987], [7.982, 1.405, 2.986], [1.998, 2.807, 2.974], [1.998, 4.24, 0.987], [7.989, 11.222, 4.937], [7.982, 1.405, 6.887], [1.998, 2.807, 6.899], [1.998, 4.246, 4.937], [7.989, 5.668, 0.987], [7.983, 7.079, 2.984], [1.998, 8.497, 3.016], [1.998, 9.891, 0.987], [7.943, 5.612, 4.937], [7.983, 7.079, 6.889], [1.998, 8.497, 6.857], [1.998, 9.891, 4.937], [4.002, 0.008, 0.987], [4.004, 1.405, 2.986], [5.993, 2.845, 3.013], [5.993, 4.242, 0.987], [3.996, 11.222, 4.937], [4.004, 1.405, 6.887], [5.993, 2.845, 6.86], [5.993, 4.241, 4.937], [3.996, 5.668, 0.987], [4.002, 7.079, 2.984], [5.993, 8.506, 3.007], [5.993, 9.892, 0.987], [4.042, 5.612, 4.937], [4.002, 7.079, 6.889], [5.993, 8.506, 6.866], [5.993, 9.89, 4.937], [7.983, 0.008, 8.886], [7.982, 1.405, 10.885], [1.998, 2.807, 10.872], [1.998, 4.24, 8.886], [7.989, 11.222, 12.835], [7.982, 1.405, 14.786], [1.998, 2.807, 14.798], [1.998, 4.246, 12.835], [7.989, 5.668, 8.886], [7.983, 7.079, 10.883], [1.998, 8.497, 10.915], [1.998, 9.891, 8.886], [7.943, 5.612, 12.835], [7.983, 7.079, 14.788], [1.998, 8.497, 14.755], [1.998, 9.891, 12.835], [4.002, 0.008, 8.886], [4.004, 1.405, 10.885], [5.993, 2.845, 10.912], [5.993, 4.242, 8.886], [3.996, 11.222, 12.835], [4.004, 1.405, 14.786], [5.993, 2.845, 14.759], [5.993, 4.241, 12.835], [3.996, 5.668, 8.886], [4.002, 7.079, 10.883], [5.993, 8.506, 10.906], [5.993, 9.892, 8.886], [4.042, 5.612, 12.835], [4.002, 7.079, 14.788], [5.993, 8.506, 14.765], [5.993, 9.89, 12.835], [7.99, 0.0, 16.796], [7.99, 1.412, 18.794], [1.998, 2.825, 18.794], [1.998, 4.238, 16.796], [7.99, 0.0, 20.791], [7.99, 1.412, 22.789], [1.998, 2.825, 22.789], [1.998, 4.238, 20.791], [7.99, 0.0, 24.786], [7.99, 1.412, 26.784], [1.998, 2.825, 26.784], [1.998, 4.238, 24.786], [7.99, 0.0, 28.781], [7.99, 1.412, 30.779], [1.998, 2.825, 30.779], [1.998, 4.238, 28.781], [7.99, 5.65, 16.796], [7.99, 7.062, 18.794], [1.998, 8.475, 18.794], [1.998, 9.888, 16.796], [7.99, 5.65, 20.791], [7.99, 7.062, 22.789], [1.998, 8.475, 22.789], [1.998, 9.888, 20.791], [7.99, 5.65, 24.786], [7.99, 7.062, 26.784], [1.998, 8.475, 26.784], [1.998, 9.888, 24.786], [7.99, 5.65, 28.781], [7.99, 7.062, 30.779], [1.998, 8.475, 30.779], [1.998, 9.888, 28.781], [3.995, 0.0, 16.796], [3.995, 1.412, 18.794], [5.993, 2.825, 18.794], [5.993, 4.238, 16.796], [3.995, 0.0, 20.791], [3.995, 1.412, 22.789], [5.993, 2.825, 22.789], [5.993, 4.238, 20.791], [3.995, 0.0, 24.786], [3.995, 1.412, 26.784], [5.993, 2.825, 26.784], [5.993, 4.238, 24.786], [3.995, 0.0, 28.781], [3.995, 1.412, 30.779], [5.993, 2.825, 30.779], [5.993, 4.238, 28.781], [3.995, 5.65, 16.796], [3.995, 7.062, 18.794], [5.993, 8.475, 18.794], [5.993, 9.888, 16.796], [3.995, 5.65, 20.791], [3.995, 7.062, 22.789], [5.993, 8.475, 22.789], [5.993, 9.888, 20.791], [3.995, 5.65, 24.786], [3.995, 7.062, 26.784], [5.993, 8.475, 26.784], [5.993, 9.888, 24.786], [3.995, 5.65, 28.781], [3.995, 7.062, 30.779], [5.993, 8.475, 30.779], [5.993, 9.888, 28.781]]}, "superlattice_after_relaxing": {"cell_A": [[7.99, 0.0, 0.0], [0.0, 11.3, 0.0], [0.0, 0.0, 31.778]], "symbols": ["Ga", "As", "Ga", "As", "Ga", "As", "Ga", "As", "Ga", "As", "Ga", "As", "Ga", "As", "Ga", "P", "Ga", "As", "Ga", "As", "Ga", "As", "Ga", "P", "Ga", "As", "Ga", "As", "Ga", "As", "Ga", "P", "Ga", "As", "Ga", "As", "Ga", "As", "Ga", "As", "Ga", "As", "Ga", "As", "Ga", "As", "Ga", "P", "Ga", "As", "Ga", "As", "Ga", "As", "Ga", "P", "Ga", "As", "Ga", "As", "Ga", "As", "Ga", "P", "Ge", "Ge", "Ge", "Ge", "Ge", "Ge", "Ge", "Ge", "Ge", "Ge", "Ge", "Ge", "Ge", "Ge", "Ge", "Ge", "Ge", "Ge", "Ge", "Ge", "Ge", "Ge", "Ge", "Ge", "Ge", "Ge", "Ge", "Ge", "Ge", "Ge", "Ge", "Ge", "Ge", "Ge", "Ge", "Ge", "Ge", "Ge", "Ge", "Ge", "Ge", "Ge", "Ge", "Ge", "Ge", "Ge", "Ge", "Ge", "Ge", "Ge", "Ge", "Ge", "Ge", "Ge", "Ge", "Ge", "Ge", "Ge", "Ge", "Ge", "Ge", "Ge", "Ge", "Ge"], "positions_A": [[7.987, -0.018, 0.955], [7.98, 1.315, 3.002], [1.998, 2.713, 2.976], [1.998, 4.196, 1.016], [7.99, 11.144, 4.952], [7.982, 1.329, 6.899], [1.998, 2.732, 6.899], [1.998, 4.169, 4.932], [7.99, 5.636, 0.966], [7.981, 6.997, 3.001], [1.998, 8.408, 3.034], [1.998, 9.849, 1.032], [7.943, 5.535, 4.95], [7.984, 7.002, 6.902], [1.998, 8.419, 6.862], [1.998, 9.814, 4.945], [3.998, -0.018, 0.955], [4.005, 1.315, 3.002], [5.993, 2.755, 3.03], [5.993, 4.199, 1.033], [3.996, 11.144, 4.952], [4.003, 1.329, 6.899], [5.993, 2.769, 6.864], [5.993, 4.163, 4.943], [3.996, 5.636, 0.966], [4.004, 6.997, 3.001], [5.993, 8.424, 3.018], [5.993, 9.851, 1.014], [4.043, 5.535, 4.95], [4.002, 7.002, 6.902], [5.993, 8.428, 6.868], [5.993, 9.813, 4.942], [7.984, -0.067, 8.897], [7.982, 1.332, 10.895], [1.998, 2.733, 10.867], [1.998, 4.165, 8.882], [7.99, 11.137, 12.838], [7.982, 1.354, 14.775], [1.998, 2.775, 14.835], [1.998, 4.162, 12.83], [7.989, 5.592, 8.898], [7.984, 7.003, 10.894], [1.998, 8.421, 10.904], [1.998, 9.817, 8.882], [7.943, 5.525, 12.842], [7.981, 7.034, 14.775], [1.998, 8.472, 14.775], [1.998, 9.809, 12.816], [4.002, -0.067, 8.897], [4.003, 1.332, 10.895], [5.993, 2.771, 10.901], [5.993, 4.167, 8.882], [3.996, 11.137, 12.838], [4.004, 1.354, 14.775], [5.993, 2.819, 14.779], [5.993, 4.157, 12.818], [3.996, 5.592, 8.898], [4.002, 7.003, 10.894], [5.993, 8.429, 10.898], [5.993, 9.816, 8.883], [4.042, 5.525, 12.842], [4.004, 7.034, 14.775], [5.993, 8.488, 14.789], [5.993, 9.809, 12.818], [7.987, 0.027, 16.834], [7.992, 1.505, 18.786], [1.998, 2.92, 18.8], [1.998, 4.264, 16.762], [7.99, 0.078, 20.778], [7.99, 1.488, 22.778], [1.998, 2.9, 22.792], [1.998, 4.316, 20.8], [7.99, 0.076, 24.774], [7.99, 1.49, 26.768], [1.998, 2.902, 26.787], [1.998, 4.314, 24.788], [7.99, 0.091, 28.768], [7.992, 1.447, 30.796], [1.998, 2.858, 30.737], [1.998, 4.329, 28.78], [7.99, 5.682, 16.823], [7.992, 7.149, 18.784], [1.998, 8.565, 18.784], [1.998, 9.916, 16.746], [7.991, 5.728, 20.78], [7.99, 7.14, 22.778], [1.998, 8.552, 22.788], [1.998, 9.965, 20.789], [7.99, 5.727, 24.774], [7.99, 7.141, 26.768], [1.998, 8.554, 26.792], [1.998, 9.964, 24.788], [7.991, 5.741, 28.767], [7.992, 7.091, 30.797], [1.998, 8.504, 30.753], [1.998, 9.978, 28.791], [3.998, 0.027, 16.834], [3.994, 1.505, 18.786], [5.993, 2.917, 18.785], [5.993, 4.267, 16.745], [3.996, 0.078, 20.778], [3.995, 1.488, 22.778], [5.993, 2.901, 22.788], [5.993, 4.315, 20.79], [3.996, 0.076, 24.774], [3.995, 1.49, 26.768], [5.993, 2.903, 26.792], [5.993, 4.314, 24.788], [3.996, 0.091, 28.768], [3.993, 1.447, 30.796], [5.993, 2.855, 30.752], [5.993, 4.328, 28.79], [3.996, 5.682, 16.822], [3.994, 7.149, 18.784], [5.993, 8.559, 18.791], [5.993, 9.917, 16.762], [3.995, 5.728, 20.78], [3.995, 7.14, 22.778], [5.993, 8.552, 22.789], [5.993, 9.964, 20.791], [3.995, 5.727, 24.774], [3.995, 7.141, 26.768], [5.993, 8.554, 26.79], [5.993, 9.964, 24.788], [3.995, 5.741, 28.767], [3.994, 7.091, 30.797], [5.993, 8.498, 30.745], [5.993, 9.977, 28.788]]}, "run_times": ["r²SCAN+rVV10 relaxation of a strained layer in VASP, 2 runs (4 to 32 atoms): 65 to 1,449 s each on 16 vCPUs (AMD EPYC, Intel Xeon).", "r²SCAN and HSE06 levels of a strained layer in VASP, 2 runs (4 to 32 atoms): 246 to 1,465 s each on 16 vCPUs (AMD EPYC, Intel Xeon).", "r²SCAN levels of a strained layer, without and with spin–orbit coupling, in VASP, 2 runs (4 to 32 atoms): 62 to 381 s each on 16 vCPUs (AMD EPYC, Intel Xeon).", "r²SCAN relaxation of the superlattice in VASP (128 atoms): 2,403 s on 60 vCPUs (AMD EPYC)."]}